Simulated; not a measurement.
{"formula": "CuNiRhF6", "space_group": "P4_2nm", "property": "piezoelectric response", "method": {"name": "PBEsol+U (U = 7 eV on Cu and 6.2 eV on Ni), from the Berry phases and stresses of strained cells, the Born charges and the vibrations at Γ, at 0 K", "program": "dft", "known_error": "In our tests of r²SCAN on three crystals like wurtzite, d₃₃ was 2 to 20% from the measured one, and a soft crystal's coefficients, or those whose electrons' and atoms' parts largely cancel, can be much further off; none of those tests was on a magnet or was in PBEsol+U."}, "notes": ["The coefficients are the independent ones of one domain, in Voigt's notation, with x along a and y in the plane of a and b. e is for a held strain, and d for a free crystal. Both change sign in the inverted crystal.", "The remaining notes are on the crystal's structure and ground state.", "r²SCAN+U can choose the wrong magnetic order, or give one to a crystal that really has none."], "caution": "Some of these results are doubtful; see the notes after them.", "structure": {"cell": {"a": 4.704, "c": 9.607}, "sites": [["Cu", "2a", 0, 0, 0], ["Ni", "2a", 0, 0, 0.3334], ["Rh", "2a", 0, 0, 0.667], ["F", "4c", 0.1939, 0.1939, 0.5005], ["F", "4c", 0.197, 0.197, 0.1717], ["F", "4c", 0.2007, 0.2007, 0.8299]], "relaxed_in": "r²SCAN+U (U = 2.4 eV on Ni)", "starting_structure": "a calculated one from the Alexandria database"}, "values": {"largest_longitudinal_e_C_per_m2": null, "largest_longitudinal_d_pC_per_N": null, "largest_shear_d_pC_per_N": null, "size_of_hydrostatic_d_pC_per_N": null, "largest_longitudinal_g_mV_m_per_N": null, "largest_thickness_coupling_k2_percent": null, "largest_shear_thickness_coupling_k2_percent": null, "largest_clamped_film_e31f_C_per_m2": null, "largest_harvesting_figure_GPa": null, "e_C_per_m2": null, "d_pC_per_N": null}, "ground_state": {"method": "r²SCAN+U", "program": "dft", "energy_above_hull_meV_per_atom": 100, "magnetic_order": "ferrimagnetic"}, "notes_on_the_results": {"notes": ["No reliable coefficients were found. In r²SCAN+U the gap is under 0.3 eV, so the crystal was relaxed again in PBEsol+U, with a U of 7 eV on Cu and 6.2 eV on Ni. These results are for that crystal, and the structure that is given is the one from which it began. The new cell is 1.5% larger, and its gap on the k-mesh is 1.46 eV. With the atoms free, the lowest eigenvalue of the elastic constants, which counts a shear's constant twice, is −8.9 GPa. That rests on the vibration at 24 cm⁻¹, a small error in which would change it greatly, so the calculation can't tell whether the crystal is mechanically stable. The lowest eigenvalue belongs to a strain in the proportions ε₁ = 1, ε₂ = −1, with x along a and y in the plane of a and b. What the strained cells gave in PBEsol+U follows. Those numbers are for a cell that is held in this shape, and don't count as results. Elastic constants, with the atoms free and no field: C₁₁ = 99.3, C₁₂ = 108, C₁₃ = 88.3, C₃₃ = 177, C₄₄ = 25.9 and C₆₆ = 68.1 GPa. Piezoelectric stress coefficients, with x along a and y in the plane of a and b: e₁₅ = −0.03, e₃₁ = 0.04 and e₃₃ = 0.09 C/m².", "The lowest vibration at Γ, at 24 cm⁻¹, is too near zero to tell whether the crystal would distort.", "The remaining notes are on the crystal's structure and ground state.", "The crystal has moments on Cu, which has no U, and in our tests on such compounds so narrow a gap in r²SCAN+U was typically a seventh of HSE06's."]}, "run_times": {"this_property": ["PBEsol+U single point, 2 runs (18 atoms, spin-polarised): 18 s (75 k-points) and 40 s (192 k-points) on 4 vCPUs (Intel Xeon).", "PBEsol+U relaxation (18 atoms, 75 k-points, spin-polarised, 7 steps): 13 s on 16 vCPUs (Intel Xeon).", "PBEsol+U single point with band energies, 2 runs (18 atoms, 192 k-points, spin-polarised): 16 s (bands at 31 k-points) and 22 s (bands at 48 k-points) on 16 vCPUs (Intel Xeon).", "PBEsol+U single point with band energies (18 atoms, 192 k-points, bands at 17 k-points, spin-polarised): 42 s on 4 vCPUs (Intel Xeon).", "PBEsol+U DFPT Γ-point phonons, permittivity and Born charges with their ground state (18 atoms, 100 k-points, further k-points of its own for the field's response, spin-polarised): 4.4 min on 16 vCPUs (AMD EPYC).", "PBEsol+U single point with Berry-phase polarisation, 3 runs (18 atoms, 196 k-points, spin-polarised): 39 to 60 s each on 4 vCPUs (Intel Xeon), summing to 2.6 min.", "PBEsol+U single point with Berry-phase polarisation, 2 runs (18 atoms, 196 k-points, spin-polarised): 28 to 32 s each on 16 vCPUs (Intel Xeon).", "Together these used 1.9 vCPU-hours."]}}